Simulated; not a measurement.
{"material": "Ag(111) on Ni₂B(112) (CuAl₂ structure)", "family": "metal films on borides", "design": {"metal": "Ag(111)", "substrate": "Ni2B(112)"}, "interface": "Ag(111) on Ni₂B(112) (CuAl₂ structure)", "metal_structure": "fcc", "model": "A clean film on a clean face, at 0 K. It is strained to a common cell with at least six of its atoms to a layer, and never to a smaller one or a multiple of that, even where the two lattices match, so it usually meets the face at many different sites. The work of adhesion is the work to part them, or twice the metal's surface energy if that is less. The contact angle follows from it by the Young–Dupré equation.", "method": "r²SCAN+rVV10 with PAW at 450 eV, in the DFT code. The learned potential PET-MAD searched for the face's reconstruction and the film's placing, and DFT relaxed the lowest that it found, with the ceramic's lower half held and the film's outer layers rigid. There is no dipole correction. Each material's crystal and surface energy, and an insulator's band edges, were calculated once beforehand, and aren't among this design's timed runs.", "check_against_measurements": {"summary": "The work of adhesion was compared with published wetting, mostly read at second hand (Samsonov 1973, Passerone 2006 and 2007, and others). Nearly all is of liquid drops, whose works were divided by 0.78, the median ratio of the liquids' measured tensions to the calculated surface energies. On 18 pairs, changes were 1.21 J/m² off, against 1.36 for predicting none. All 18 were calculated to wet fully, though 13 were measured at over 90°, perhaps on oxidised faces. Each value is then twice the metal's surface energy, whatever the substrate. With one disputed pair, Cu on TiB₂, the method is no better than predicting no change. The height is unchecked. Those pairs are all on TiB₂, ZrB₂ and HfB₂, so the other borides are unchecked, as are films of Sb, Bi and compounds.", "properties": {"work of adhesion": {"bar": "missed, with an error in a change of 1.21 J/m² where at most 0.45 was allowed, and 55% of signs right where 80% were needed", "least_change_taken_as_resolved": "1.3 J/m²"}}}, "work_of_adhesion_J_per_m2": 2.48, "work_to_part_J_per_m2": 2.73, "work_to_part_before_sides_relax_J_per_m2": 2.88, "work_to_part_by_PET_MAD_J_per_m2": 2.06, "given_back_as_sides_relax_J_per_m2": {"film": 0.12, "ceramic": 0.03}, "contact_angle_degrees": 0, "metal_surface_energy_J_per_m2": 1.24, "ceramic_surface_energy_mean_of_both_faces_J_per_m2": 2.88, "first_layer_above_highest_ceramic_atom_angstrom": 1.75, "first_layer_to_nearest_ceramic_atom": {"Ag–Ni": {"least_angstrom": 2.47, "mean_angstrom": 2.58, "film_atoms": 19, "film_atoms_near_the_least": 19, "near_means_within_angstrom": 0.35}, "Ag–B": {"least_angstrom": 2.3, "mean_angstrom": 2.75, "film_atoms": 19, "film_atoms_near_the_least": 8, "near_means_within_angstrom": 0.35}}, "in_the_top_angstrom_of_a_cell_of_the_bare_face": "3 Ni and 2 B", "area_angstrom2": 141.3, "film_principal_strains": [0.0588, -0.0232], "angle_as_laid_between_film_shortest_in_plane_bond_and_face_shortest_repeat_degrees": 21.6, "k_mesh": [3, 2, 1], "crystals": ["Ni₂B is indexed in I4/mcm, with a = 4.919 Å, c = 4.199 Å, as DFT relaxed it. It started from the Crystallography Open Database's entry 1511265, which PET-MAD relaxed first."], "structure_relaxed_by_PET_MAD": {"cell_angstrom": [[-6.957, 4.063, 0.0], [-6.957, -16.251, 0.0], [0.0, 0.0, 28.058]], "elements": ["Ni", "Ni", "Ni", "Ni", "Ni", "Ni", "Ni", "Ni", "Ni", "Ni", "B", "B", "B", "B", "B", "Ni", "Ni", "Ni", "Ni", "Ni", "B", "B", "B", "B", "B", "Ni", "Ni", "Ni", "Ni", "Ni", "Ni", "Ni", "Ni", "Ni", "Ni", "Ni", "Ni", "Ni", "Ni", "Ni", "Ni", "Ni", "Ni", "Ni", "Ni", "B", "B", "B", "B", "B", "B", "B", "B", "B", "B", "Ni", "Ni", "Ni", "Ni", "Ni", "Ni", "Ni", "Ni", "Ni", "Ni", "Ni", "Ni", "Ni", "Ni", "Ni", "Ni", "Ni", "Ni", "Ni", "Ni", "B", "B", "B", "B", "B", "B", "B", "B", "B", "B", "Ni", "Ni", "Ni", "Ni", "Ni", "Ni", "Ni", "Ni", "Ni", "Ni", "Ni", "Ni", "Ni", "Ni", "Ni", "Ni", "Ni", "Ni", "Ni", "Ni", "B", "B", "B", "B", "B", "B", "B", "B", "B", "B", "Ni", "Ni", "Ni", "Ni", "Ni", "Ni", "Ni", "Ni", "Ni", "Ni", "Ni", "Ni", "Ni", "Ni", "Ni", "B", "B", "B", "B", "B", "Ni", "Ni", "Ni", "Ni", "Ni", "B", "B", "B", "B", "B", "Ni", "Ni", "Ni", "Ni", "Ni", "Ag", "Ag", "Ag", "Ag", "Ag", "Ag", "Ag", "Ag", "Ag", "Ag", "Ag", "Ag", "Ag", "Ag", "Ag", "Ag", "Ag", "Ag", "Ag", "Ag", "Ag", "Ag", "Ag", "Ag", "Ag", "Ag", "Ag", "Ag", "Ag", "Ag", "Ag", "Ag", "Ag", "Ag", "Ag", "Ag", "Ag", "Ag", "Ag", "Ag", "Ag", "Ag", "Ag", "Ag", "Ag", "Ag", "Ag", "Ag", "Ag", "Ag", "Ag", "Ag", "Ag", "Ag", "Ag", "Ag", "Ag", "Ag", "Ag", "Ag", "Ag", "Ag", "Ag", "Ag", "Ag", "Ag", "Ag", "Ag", "Ag", "Ag", "Ag", "Ag", "Ag", "Ag", "Ag", "Ag"], "positions_angstrom": [[-8.696, -11.503, 5.5], [-8.696, -7.44, 5.5], [-8.696, -3.377, 5.5], [-1.74, 0.686, 5.5], [-1.74, -3.377, 5.5], [-10.957, -8.563, 6.013], [-4.0, -8.563, 6.013], [-4.0, -4.5, 6.013], [-10.957, -12.626, 6.013], [-4.0, -0.437, 6.013], [-10.349, -10.548, 6.047], [-10.349, -6.485, 6.047], [-3.392, -6.485, 6.047], [-3.392, 1.641, 6.047], [-3.392, -2.422, 6.047], [-6.436, -12.626, 6.013], [-6.436, -8.563, 6.013], [-6.436, -4.5, 6.013], [-6.436, 3.626, 6.013], [-6.436, -0.437, 6.013], [-7.044, -10.548, 6.047], [-7.044, -6.485, 6.047], [-7.044, -2.422, 6.047], [-7.044, -14.61, 6.047], [-7.044, 1.641, 6.047], [-8.696, -9.461, 6.594], [-8.696, -5.398, 6.594], [-8.696, -1.335, 6.594], [-8.696, -13.524, 6.594], [-1.74, -1.335, 6.594], [-12.175, -10.55, 6.922], [-5.218, -10.55, 6.922], [-5.218, -6.487, 6.922], [-5.218, 1.639, 6.922], [-5.218, -2.424, 6.922], [-7.523, -11.515, 7.808], [-7.523, -7.452, 7.808], [-7.523, -3.39, 7.808], [-7.523, -15.578, 7.808], [-7.523, 0.673, 7.808], [-9.87, -11.515, 7.808], [-9.87, -7.452, 7.808], [-9.87, -3.39, 7.808], [-2.913, 0.673, 7.808], [-2.913, -3.39, 7.808], [-6.936, -9.49, 7.744], [-6.936, -5.427, 7.744], [-6.936, -1.365, 7.744], [-6.936, -13.553, 7.744], [-6.936, 2.698, 7.744], [-10.457, -9.49, 7.745], [-10.457, -5.427, 7.745], [-3.5, -5.427, 7.745], [-10.457, -13.553, 7.745], [-3.5, -1.364, 7.745], [-12.174, -8.464, 8.351], [-5.218, -8.464, 8.351], [-5.218, -4.402, 8.351], [-12.174, -12.527, 8.351], [-5.218, -0.339, 8.351], [-8.696, -9.418, 8.962], [-8.696, -5.355, 8.962], [-8.696, -1.292, 8.962], [-8.696, -13.481, 8.962], [-1.739, -1.292, 8.962], [-11.001, -10.422, 9.569], [-11.001, -6.359, 9.569], [-4.044, -6.359, 9.569], [-4.044, 1.766, 9.569], [-4.044, -2.297, 9.569], [-6.39, -14.485, 9.569], [-6.39, -10.422, 9.569], [-6.39, -6.36, 9.569], [-6.39, 1.766, 9.569], [-6.39, -2.297, 9.569], [-10.435, -8.391, 9.569], [-10.435, -4.328, 9.569], [-3.478, -4.328, 9.569], [-10.435, -12.454, 9.569], [-3.478, -0.265, 9.569], [-6.956, -8.391, 9.569], [-6.956, -4.328, 9.569], [-6.956, -0.265, 9.569], [-6.956, -12.454, 9.569], [-6.956, 3.798, 9.569], [-8.698, -11.426, 10.168], [-8.694, -7.367, 10.174], [-8.696, -3.299, 10.166], [-1.742, 0.762, 10.161], [-1.743, -3.305, 10.174], [-12.169, -8.307, 10.798], [-5.217, -8.302, 10.797], [-5.21, -4.239, 10.802], [-12.169, -12.364, 10.793], [-5.216, -0.183, 10.796], [-7.506, -9.334, 11.367], [-7.524, -5.262, 11.337], [-7.514, -1.195, 11.358], [-7.526, -13.379, 11.342], [-0.564, -1.211, 11.342], [-9.867, -9.316, 11.353], [-9.872, -5.278, 11.337], [-2.929, -5.25, 11.375], [-9.885, -13.391, 11.362], [-2.912, -1.198, 11.344], [-6.921, -11.347, 11.421], [-6.934, -7.271, 11.412], [-6.925, -3.21, 11.407], [-6.941, -15.392, 11.382], [-6.923, 0.849, 11.417], [-10.46, -11.342, 11.43], [-10.467, -7.288, 11.444], [-3.503, -7.275, 11.401], [-3.51, 0.841, 11.413], [-3.509, -3.219, 11.458], [-12.16, -10.285, 12.198], [-5.219, -10.302, 12.206], [-5.202, -6.22, 12.217], [-5.205, 1.897, 12.202], [-5.207, -2.168, 12.21], [-8.686, -11.402, 12.54], [-8.696, -7.34, 12.561], [-8.699, -3.231, 12.535], [-1.746, 0.815, 12.532], [-1.726, -3.26, 12.554], [-10.94, -8.236, 13.251], [-3.982, -8.231, 13.156], [-4.004, -4.16, 13.283], [-10.97, -12.292, 13.22], [-3.964, -0.098, 13.209], [-10.333, -10.295, 13.092], [-10.368, -6.241, 13.121], [-3.395, -6.211, 13.164], [-3.418, 1.901, 13.159], [-3.371, -2.162, 13.096], [-6.445, -12.298, 13.212], [-6.414, -8.18, 13.184], [-6.464, -4.161, 13.177], [-13.391, -12.247, 13.128], [-6.409, -0.073, 13.202], [-7.002, -10.29, 13.158], [-7.042, -6.22, 13.105], [-7.009, -2.16, 13.13], [-7.036, -14.348, 13.091], [-7.005, 1.916, 13.133], [-8.652, -9.38, 13.704], [-8.723, -5.277, 13.633], [-8.652, -1.218, 13.699], [-8.713, -13.428, 13.703], [-1.697, -1.214, 13.685], [-9.916, -0.62, 15.768], [-13.623, 2.605, 15.485], [-10.739, 2.15, 15.35], [-11.626, -2.765, 15.241], [-8.688, -3.376, 15.421], [-12.622, 0.004, 15.609], [-13.543, -5.008, 15.59], [-10.608, -5.462, 15.49], [-14.331, -2.233, 15.52], [-12.292, -7.665, 15.534], [-16.446, -4.01, 15.659], [-13.858, -9.969, 15.461], [-11.082, -10.425, 15.26], [-15.152, -7.32, 15.369], [-16.078, -11.65, 15.452], [-13.186, -12.724, 15.61], [-17.31, -9.096, 15.668], [-14.77, -15.127, 15.385], [-18.928, -11.363, 15.44], [-11.069, 0.512, 17.948], [-8.079, -0.269, 17.866], [-12.104, 3.185, 17.809], [-12.812, -1.733, 17.858], [-9.946, -2.421, 17.871], [-13.998, 1.054, 17.869], [-14.717, -3.835, 17.908], [-11.823, -4.474, 17.823], [-8.828, -5.152, 17.767], [-13.639, -6.659, 17.872], [-10.735, -7.201, 17.932], [-15.421, -8.809, 17.805], [-12.454, -9.417, 17.835], [-16.505, -6.023, 17.743], [-17.3, -10.905, 17.889], [-14.377, -11.517, 17.874], [-18.447, -8.058, 17.899], [-16.098, -13.7, 17.699], [-13.233, -14.378, 17.862], [-12.331, 1.504, 20.205], [-9.402, 0.863, 20.205], [-6.472, 0.221, 20.205], [-14.161, -0.634, 20.205], [-11.232, -1.276, 20.205], [-8.303, -1.917, 20.205], [-15.992, -2.773, 20.205], [-13.063, -3.414, 20.205], [-10.134, -4.056, 20.205], [-14.894, -5.552, 20.205], [-11.964, -6.194, 20.205], [-16.724, -7.691, 20.205], [-13.795, -8.332, 20.205], [-10.866, -8.974, 20.205], [-18.555, -9.829, 20.205], [-15.626, -10.471, 20.205], [-12.697, -11.112, 20.205], [-17.456, -12.609, 20.205], [-14.527, -13.25, 20.205], [-9.646, -0.777, 22.558], [-13.673, 2.645, 22.558], [-10.744, 2.003, 22.558], [-11.476, -2.915, 22.558], [-8.547, -3.557, 22.558], [-12.575, -0.135, 22.558], [-13.307, -5.054, 22.558], [-10.378, -5.695, 22.558], [-14.405, -2.274, 22.558], [-12.208, -7.833, 22.558], [-16.236, -4.412, 22.558], [-14.039, -9.972, 22.558], [-11.11, -10.613, 22.558], [-15.138, -7.192, 22.558], [-15.87, -12.11, 22.558], [-12.941, -12.752, 22.558], [-16.968, -9.33, 22.558], [-14.772, -14.89, 22.558], [-18.799, -11.468, 22.558]]}, "structure_relaxed_by_DFT": {"cell_angstrom": [[-6.957, 4.063, 0.0], [-6.957, -16.251, 0.0], [0.0, 0.0, 28.058]], "elements": ["Ni", "Ni", "Ni", "Ni", "Ni", "Ni", "Ni", "Ni", "Ni", "Ni", "B", "B", "B", "B", "B", "Ni", "Ni", "Ni", "Ni", "Ni", "B", "B", "B", "B", "B", "Ni", "Ni", "Ni", "Ni", "Ni", "Ni", "Ni", "Ni", "Ni", "Ni", "Ni", "Ni", "Ni", "Ni", "Ni", "Ni", "Ni", "Ni", "Ni", "Ni", "B", "B", "B", "B", "B", "B", "B", "B", "B", "B", "Ni", "Ni", "Ni", "Ni", "Ni", "Ni", "Ni", "Ni", "Ni", "Ni", "Ni", "Ni", "Ni", "Ni", "Ni", "Ni", "Ni", "Ni", "Ni", "Ni", "B", "B", "B", "B", "B", "B", "B", "B", "B", "B", "Ni", "Ni", "Ni", "Ni", "Ni", "Ni", "Ni", "Ni", "Ni", "Ni", "Ni", "Ni", "Ni", "Ni", "Ni", "Ni", "Ni", "Ni", "Ni", "Ni", "B", "B", "B", "B", "B", "B", "B", "B", "B", "B", "Ni", "Ni", "Ni", "Ni", "Ni", "Ni", "Ni", "Ni", "Ni", "Ni", "Ni", "Ni", "Ni", "Ni", "Ni", "B", "B", "B", "B", "B", "Ni", "Ni", "Ni", "Ni", "Ni", "B", "B", "B", "B", "B", "Ni", "Ni", "Ni", "Ni", "Ni", "Ag", "Ag", "Ag", "Ag", "Ag", "Ag", "Ag", "Ag", "Ag", "Ag", "Ag", "Ag", "Ag", "Ag", "Ag", "Ag", "Ag", "Ag", "Ag", "Ag", "Ag", "Ag", "Ag", "Ag", "Ag", "Ag", "Ag", "Ag", "Ag", "Ag", "Ag", "Ag", "Ag", "Ag", "Ag", "Ag", "Ag", "Ag", "Ag", "Ag", "Ag", "Ag", "Ag", "Ag", "Ag", "Ag", "Ag", "Ag", "Ag", "Ag", "Ag", "Ag", "Ag", "Ag", "Ag", "Ag", "Ag", "Ag", "Ag", "Ag", "Ag", "Ag", "Ag", "Ag", "Ag", "Ag", "Ag", "Ag", "Ag", "Ag", "Ag", "Ag", "Ag", "Ag", "Ag", "Ag"], "positions_angstrom": [[-8.696, -11.503, 5.5], [-8.696, -7.44, 5.5], [-8.696, -3.377, 5.5], [-1.74, 0.686, 5.5], [-1.74, -3.377, 5.5], [-10.957, -8.563, 6.013], [-4.0, -8.563, 6.013], [-4.0, -4.5, 6.013], [-10.957, -12.626, 6.013], [-4.0, -0.437, 6.013], [-10.349, -10.548, 6.047], [-10.349, -6.485, 6.047], [-3.392, -6.485, 6.047], [-3.392, 1.641, 6.047], [-3.392, -2.422, 6.047], [-6.436, -12.626, 6.013], [-6.436, -8.563, 6.013], [-6.436, -4.5, 6.013], [-6.436, 3.626, 6.013], [-6.436, -0.437, 6.013], [-7.044, -10.548, 6.047], [-7.044, -6.485, 6.047], [-7.044, -2.422, 6.047], [-7.044, -14.61, 6.047], [-7.044, 1.641, 6.047], [-8.696, -9.461, 6.594], [-8.696, -5.398, 6.594], [-8.696, -1.335, 6.594], [-8.696, -13.524, 6.594], [-1.74, -1.335, 6.594], [-12.175, -10.55, 6.922], [-5.218, -10.55, 6.922], [-5.218, -6.487, 6.922], [-5.218, 1.639, 6.922], [-5.218, -2.424, 6.922], [-7.523, -11.515, 7.808], [-7.523, -7.452, 7.808], [-7.523, -3.39, 7.808], [-7.523, -15.578, 7.808], [-7.523, 0.673, 7.808], [-9.87, -11.515, 7.808], [-9.87, -7.452, 7.808], [-9.87, -3.39, 7.808], [-2.913, 0.673, 7.808], [-2.913, -3.39, 7.808], [-6.936, -9.49, 7.744], [-6.936, -5.427, 7.744], [-6.936, -1.365, 7.744], [-6.936, -13.553, 7.744], [-6.936, 2.698, 7.744], [-10.457, -9.49, 7.745], [-10.457, -5.427, 7.745], [-3.5, -5.427, 7.745], [-10.457, -13.553, 7.745], [-3.5, -1.364, 7.745], [-12.174, -8.464, 8.351], [-5.218, -8.464, 8.351], [-5.218, -4.402, 8.351], [-12.174, -12.527, 8.351], [-5.218, -0.339, 8.351], [-8.696, -9.418, 8.962], [-8.696, -5.355, 8.962], [-8.696, -1.292, 8.962], [-8.696, -13.481, 8.962], [-1.739, -1.292, 8.962], [-11.001, -10.422, 9.569], [-11.001, -6.359, 9.569], [-4.044, -6.359, 9.569], [-4.044, 1.766, 9.569], [-4.044, -2.297, 9.569], [-6.39, -14.485, 9.569], [-6.39, -10.422, 9.569], [-6.39, -6.36, 9.569], [-6.39, 1.766, 9.569], [-6.39, -2.297, 9.569], [-10.435, -8.391, 9.569], [-10.435, -4.328, 9.569], [-3.478, -4.328, 9.569], [-10.435, -12.454, 9.569], [-3.478, -0.265, 9.569], [-6.956, -8.391, 9.569], [-6.956, -4.328, 9.569], [-6.956, -0.265, 9.569], [-6.956, -12.454, 9.569], [-6.956, 3.798, 9.569], [-8.699, -11.429, 10.167], [-8.698, -7.369, 10.175], [-8.7, -3.302, 10.166], [-1.747, 0.759, 10.162], [-1.744, -3.306, 10.172], [-12.173, -8.32, 10.788], [-5.22, -8.322, 10.785], [-5.216, -4.255, 10.788], [-12.174, -12.387, 10.777], [-5.217, -0.199, 10.788], [-7.515, -9.346, 11.348], [-7.536, -5.273, 11.32], [-7.522, -1.208, 11.34], [-7.534, -13.392, 11.325], [-0.576, -1.223, 11.323], [-9.868, -9.325, 11.339], [-9.876, -5.283, 11.325], [-2.928, -5.257, 11.36], [-9.884, -13.399, 11.348], [-2.914, -1.205, 11.329], [-6.938, -11.369, 11.386], [-6.948, -7.294, 11.377], [-6.941, -3.232, 11.374], [-6.952, -15.417, 11.351], [-6.939, 0.825, 11.378], [-10.455, -11.366, 11.391], [-10.459, -7.307, 11.407], [-3.499, -7.291, 11.375], [-3.502, 0.825, 11.385], [-3.502, -3.239, 11.417], [-12.171, -10.304, 12.154], [-5.228, -10.324, 12.178], [-5.212, -6.234, 12.175], [-5.212, 1.877, 12.166], [-5.217, -2.19, 12.178], [-8.694, -11.422, 12.527], [-8.704, -7.361, 12.55], [-8.706, -3.253, 12.524], [-1.75, 0.794, 12.522], [-1.733, -3.276, 12.539], [-10.96, -8.253, 13.21], [-4.007, -8.24, 13.121], [-4.024, -4.174, 13.242], [-10.997, -12.303, 13.177], [-3.983, -0.111, 13.17], [-10.338, -10.316, 13.036], [-10.376, -6.258, 13.08], [-3.397, -6.225, 13.109], [-3.424, 1.888, 13.114], [-3.378, -2.182, 13.044], [-6.44, -12.31, 13.172], [-6.41, -8.19, 13.141], [-6.46, -4.173, 13.138], [-13.385, -12.269, 13.086], [-6.406, -0.079, 13.159], [-7.011, -10.306, 13.114], [-7.046, -6.233, 13.059], [-7.02, -2.176, 13.078], [-7.041, -14.365, 13.042], [-7.008, 1.907, 13.089], [-8.661, -9.403, 13.66], [-8.736, -5.303, 13.594], [-8.654, -1.234, 13.655], [-8.717, -13.45, 13.66], [-1.71, -1.235, 13.645], [-9.93, -0.614, 15.681], [-13.614, 2.596, 15.408], [-10.757, 2.141, 15.289], [-11.618, -2.762, 15.187], [-8.68, -3.386, 15.344], [-12.633, -0.004, 15.534], [-13.548, -5.026, 15.507], [-10.624, -5.46, 15.426], [-14.317, -2.249, 15.447], [-12.293, -7.67, 15.46], [-16.451, -3.981, 15.553], [-13.841, -9.988, 15.38], [-11.072, -10.422, 15.209], [-15.145, -7.341, 15.301], [-16.083, -11.654, 15.376], [-13.195, -12.737, 15.534], [-17.326, -9.099, 15.581], [-14.773, -15.145, 15.316], [-18.934, -11.352, 15.352], [-11.072, 0.522, 17.832], [-8.086, -0.277, 17.76], [-12.1, 3.189, 17.702], [-12.806, -1.735, 17.759], [-9.945, -2.428, 17.754], [-14.0, 1.055, 17.763], [-14.721, -3.837, 17.79], [-11.834, -4.47, 17.719], [-8.823, -5.161, 17.665], [-13.642, -6.668, 17.768], [-10.736, -7.197, 17.816], [-15.422, -8.822, 17.7], [-12.446, -9.417, 17.733], [-16.493, -6.024, 17.636], [-17.306, -10.901, 17.78], [-14.378, -11.515, 17.759], [-18.448, -8.054, 17.785], [-16.088, -13.706, 17.598], [-13.234, -14.385, 17.759], [-12.328, 1.502, 20.055], [-9.399, 0.86, 20.055], [-6.47, 0.219, 20.055], [-14.159, -0.637, 20.055], [-11.23, -1.278, 20.055], [-8.3, -1.92, 20.055], [-15.989, -2.775, 20.055], [-13.06, -3.416, 20.055], [-10.131, -4.058, 20.055], [-14.891, -5.555, 20.055], [-11.962, -6.196, 20.055], [-16.722, -7.693, 20.055], [-13.792, -8.335, 20.055], [-10.864, -8.976, 20.055], [-18.552, -9.832, 20.055], [-15.623, -10.473, 20.055], [-12.694, -11.114, 20.055], [-17.454, -12.611, 20.055], [-14.525, -13.253, 20.055], [-9.643, -0.779, 22.408], [-13.67, 2.642, 22.408], [-10.741, 2.001, 22.408], [-11.474, -2.917, 22.408], [-8.545, -3.559, 22.408], [-12.572, -0.138, 22.408], [-13.304, -5.056, 22.408], [-10.375, -5.697, 22.408], [-14.403, -2.276, 22.408], [-12.206, -7.836, 22.408], [-16.233, -4.414, 22.408], [-14.037, -9.974, 22.408], [-11.108, -10.616, 22.408], [-15.135, -7.194, 22.408], [-15.867, -12.112, 22.408], [-12.938, -12.754, 22.408], [-16.966, -9.332, 22.408], [-14.769, -14.892, 22.408], [-18.796, -11.471, 22.408]]}, "work_of_adhesion_is_capped": "The calculated work to part is larger than the metal's own work of cohesion, so the work of adhesion is the latter. The work to part is the interface's, and a margin of under about 0.1 J/m² doesn't settle which would break first.", "run_times": ["search of a film's placings with PET-MAD (226 atoms): 138 s on 16 vCPUs (AMD EPYC).", "r²SCAN+rVV10 relaxation of a slab (226 atoms): 323 s on 60 vCPUs (AMD EPYC).", "r²SCAN+rVV10 relaxation of a slab, 4 runs (76 to 150 atoms): 75 to 730 s each on 16 vCPUs (AMD EPYC, Intel Xeon)."]}